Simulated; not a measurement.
{"step": "Si2H6* → SiH3SiH2* + H*", "covered_by": "CH2CHCH2*, 4 in the cell, or 3.4 a nm²", "face": "CoSi(100)", "about": "Part of a network of reactions for the thermal atomic layer deposition of CoSi on itself. The slab was cut from the crystal at rev-vdW-DF2's lattice (a = 4.419 Å), and is 7.5 Å thick, with its lowest 50% of atoms held and Co and Si outermost. In rev-vdW-DF2 it had the lowest surface energy, by only 1 to 3%, of 29 endings of 6 low-index faces that aren't polar, each in its smallest cell, at chemical potentials midway between those of the film's equilibria with its two neighbouring solids. In rev-vdW-DF2's tests of this slab with Cl, CO and an adatom, a finer k-mesh than the energies' moved an energy of adsorption by up to 0.008 eV (0.5%), a wider cell (where the site was the same) by 0.005 eV (0.3%), and more held layers by 0.01 eV (0.7%), where the percentages are of those energies' mean size. The clean slab has no moment in rev-vdW-DF2, but r²SCAN+rVV10 has a magnetic state that is 20 meV an atom lower, which isn't used.", "method": "Plane-wave PAW DFT in our DFT code. rev-vdW-DF2 made the structures and vibrations, from starts that learned potentials proposed, and r²SCAN+rVV10, optB88-vdW and RPBE are single points on those structures. optB88-vdW is close kin to rev-vdW-DF2, so their agreement shows little. RPBE has no dispersion, so it binds large fragments too weakly, to the slab and to each other. A star marks what is adsorbed. Energies are electronic, with no zero-point energy unless they say so. PET-MAD ran with D3 dispersion. The slab is Co48Si48, with its lowest 48 atoms held, in a cell of 1.17 nm² by 25 Å, with a dipole correction. Its k-mesh is 2×2 shifted for structures and 3×3 for energies, which are extrapolated from a Gaussian smearing of 0.2 eV. Each energy had a search for lower electronic states. rev-vdW-DF2's also tested for a magnet, and the other methods have spin only where it found one. In a bond or a structure the slab's atoms are marked (s) and the layer's (l), and z is from the slab's highest atom under the layer alone. Atoms count as bonded within 1.22 times the sum of their covalent radii plus 0.1 Å, and hollows of different stacking aren't told apart. Wavenumbers are with the slab held still, so by the reduced mass the stretch of a bond to one of its atoms is too low, by up to about half where that atom is much the lighter. The layer is held still too, so the stretch of a heavy atom's bond to one of its light atoms can be several times too low. The layer's copies are spectators, and whatever the equation names is added to them. Every structure has that same count, which stay whole on the slab but are arranged anew, and its energy is taken against the layer alone, as its own search arranged it, which needn't be the lowest way. What is added can squeeze the spectators into the rest of a small cell, which can cost more than on a wide face at this coverage. Only a metal atom that is added, bare or in a complex, may bond to spectators, and not if one of its ligands is their like. Any other bond to one counts as another species, and so as another step. Whether such a layer would form, or last at a process's temperature, isn't tested here. Each reactant and product is at its lowest found, in a cell of its own with the whole layer. But Si2H6* was sought by landing the free molecule, so a lower form may lie behind a barrier. A path may pass through such a form, and the values still count from the given one.", "the_layer_alone_in_rev-vdW-DF2": {"copies_by_their_bonds": {"C to 1 Co (×2); C to 1 Si": 4}}, "search": "The learned potential PET-MAD began 18 scans and 40 guesses with the bonds half made, tried tops in 64 further arrangements of the spectators, and refined the lowest. DFT tried 3 of its lowest paths, and a lower one may exist. Moves between sites, of the spectators too, are taken to be faster than the step.", "known_errors": ["Against 15 barriers of small molecules on Ru, Rh, Ir and NiAl, derived from measurements (three are those of functionals that match molecular beams, one of them RPBE), the mean absolute error was 0.41 eV (46% of the mean size) in rev-vdW-DF2, 0.50 (55%) in r²SCAN+rVV10, 0.35 (39%) in optB88-vdW and 0.16 (18%) in RPBE. On average rev-vdW-DF2 put the 7 from the gas 0.56 eV (77%) too low, the 5 splittings on the surface 0.29 eV (31%) too low and the 3 recombinations 0.28 eV (22%) too high. In rev-vdW-DF2, 29 differences between them of over 0.2 eV (0.87 on average) were 58% off, and 86% had the right sign. So rev-vdW-DF2 missed our pass mark (0.2 eV and 25%, with differences under 50% off and 85% right in sign). RPBE met it. Trends between faces are barely tested. No measured case had a halogen, a precursor or a large ligand, or was on Mo or a silicide.", "That check is of clean faces. Among spectators only two values were checked, water's binding among O on Ru and CO's barrier to burning among O on Rh (with 0.44 of a layer, against the measured 0.5), and the mean absolute error was 0.18 eV (20% of the mean size) in rev-vdW-DF2, 0.33 (37%) in r²SCAN+rVV10, 0.18 (21%) in optB88-vdW and 0.27 (30%) in RPBE. These are too few for a pass.", "A lower arrangement may exist. A fragment that is no step's reactant has seldom had such a start.", "Of 161 random states and tops on covered faces, a search twice as long from another seed found one lower by over 0.1 eV for 29 (18%), by 1.12 eV at most, and only a higher one for 25. It found one for 1 of the 2 that had none.", "In 14 random cases with no spin in the narrower cells, VASP's r²SCAN+rVV10 gave the saddles' heights over their two ends within 0.008 eV of this program's on average (1.0% of their mean size), and 0.04 eV at worst."], "outcome": "The top is a saddle that was converged on DFT's forces, with a negative curvature along its mode. DFT relaxations from its two sides gave the structures before and after it. Those could stop at 0.05 eV/Å, so either may be a shelf and no true minimum.", "top_above_the_reactants_eV": {"covered": {"rev-vdW-DF2": 0.09, "r²SCAN+rVV10": 0.09, "optB88-vdW": 0.12, "RPBE": 0.11, "range": "0.03 eV, 29% of their mean size (0.03 eV without RPBE)"}, "clean": {"rev-vdW-DF2": 0.2, "r²SCAN+rVV10": 0.21, "optB88-vdW": 0.23, "RPBE": 0.24}}, "top_above_the_free_molecule_eV": {"covered": {"rev-vdW-DF2": -1.59, "r²SCAN+rVV10": -2.02, "optB88-vdW": -1.38, "RPBE": 0.18, "range": "2.20 eV, 170% of their mean size (0.64 eV without RPBE)", "signs": "differ, but only by RPBE's"}, "clean": {"rev-vdW-DF2": -2.06, "r²SCAN+rVV10": -2.46, "optB88-vdW": -1.82, "RPBE": -1.09}}, "top_above_the_products_eV": {"covered": {"rev-vdW-DF2": 0.03, "r²SCAN+rVV10": 0.03, "optB88-vdW": 0.04, "RPBE": 0.02, "range": "0.02 eV, of values near zero (0.01 eV without RPBE)"}, "clean": {"rev-vdW-DF2": 0.71, "r²SCAN+rVV10": 0.75, "optB88-vdW": 0.62, "RPBE": 0.65}}, "reaction_energy_eV": {"covered": {"rev-vdW-DF2": 0.06, "r²SCAN+rVV10": 0.06, "optB88-vdW": 0.08, "RPBE": 0.09, "range": "0.03 eV, of values near zero (0.02 eV without RPBE)", "signs": "agree"}, "clean": {"rev-vdW-DF2": -0.5, "r²SCAN+rVV10": -0.54, "optB88-vdW": -0.39, "RPBE": -0.41}}, "rise_of_the_top_from_the_clean_face_eV": {"rev-vdW-DF2": 0.46, "r²SCAN+rVV10": 0.44, "optB88-vdW": 0.45, "RPBE": 1.28, "range": "0.84 eV, 128% of their mean size (0.02 eV without RPBE)", "signs": "agree"}, "entrance": "PET-MAD pressed the molecule through the layer onto the slab and lifted it off in several ways, and DFT relaxed only the highest point of the lowest one or two, with the height of its centre held and springs that keep its bonds from stretching far, which can raise it. A point whose layer then moved by over 0.8 Å is passed over, so the easiest way in may be lower. It lay 4.1 Å from the slab, and at -0.27 eV against the free molecule in rev-vdW-DF2. So no clear barrier over the gas was seen, but the potential may hide one further in.", "rates": {"about": "By transition-state theory, at kT/h over the highest in free energy of the top and the two sides, with no tunnelling, diffusion or count of equivalent paths. Where two fragments meet, a constant is per site, and is to be multiplied by both coverages. The adsorbate's atoms vibrate harmonically on a rigid slab, with imaginary modes and those under 50 cm⁻¹ raised to that, which understates the entropy of what is loosely bound. They leave out the layer's own vibrations and the entropy of its arrangements.", "°C": [200, 300, 400], "forward": {"rev-vdW-DF2_zero_point_change_to_the_top_eV": -0.06, "rev-vdW-DF2_prefactor_over_the_top_at_300_°C_per_s": "1.0e+13", "log10_rate_constant_per_s": {"rev-vdW-DF2": [12.7, 12.8, 12.9], "r²SCAN+rVV10": [12.6, 12.7, 12.8], "optB88-vdW": [12.4, 12.6, 12.7], "RPBE": [12.4, 12.6, 12.7], "range": [0.3, 0.2, 0.2], "range_without_RPBE": [0.3, 0.2, 0.2]}}, "backward": {"rev-vdW-DF2_zero_point_change_to_the_top_eV": -0.02, "rev-vdW-DF2_prefactor_over_the_top_at_300_°C_per_s": "9.1e+12", "log10_rate_constant_per_s": {"rev-vdW-DF2": [12.7, 12.8, 12.9], "r²SCAN+rVV10": [12.7, 12.8, 12.9], "optB88-vdW": [12.7, 12.8, 12.8], "RPBE": [12.8, 12.9, 13.0], "range": [0.1, 0.1, 0.2], "range_without_RPBE": [0.0, 0.0, 0.1]}}, "from_the_gas": {"about": "Of an ideal gas that is trapped at every collision, and then either leaves or takes this step, on 15 sites a nm². It assumes a free way to where the path begins, which may be a ready hole in the layer, so the real chance may be orders of magnitude lower.", "collisions_per_site_and_s_at_10_Pa": [10000.0, 9300.0, 8600.0], "log10_chance_per_collision_if_the_way_in_is_free": {"rev-vdW-DF2": [0.0, 0.0, 0.0], "r²SCAN+rVV10": [0.0, 0.0, 0.0], "optB88-vdW": [0.0, 0.0, 0.0], "RPBE": [-7.0, -6.6, -6.3], "range": [7.0, 6.6, 6.3], "range_without_RPBE": [0.0, 0.0, 0.0]}}}, "in_rev-vdW-DF2": {"apart": {"Si2H6*": "Si to 1 Co and 1 Si (×2); H to 1 Co (×2)", "H*": "H to 2 Co", "SiH3SiH2*": "Si to 1 Co and 1 Si (×2); H to 1 Co"}, "along_the_path": {"before": {"eV_against_the_top_on_the_structures_mesh": -0.09, "parting_Si5–H8_Å": 1.76, "bonded": "Si to 1 Co and 1 Si (×2); H to 1 Co (×2)"}, "top": {"eV_against_the_top_on_the_structures_mesh": 0.0, "parting_Si5–H8_Å": 2.27, "bonded": "Si to 1 Co and 1 Si (×2); H to 1 Co (×2)"}, "after": {"eV_against_the_top_on_the_structures_mesh": -0.09, "parting_Si5–H8_Å": 2.77, "bonded": "Si to 1 Co and 1 Si (×2); H to 1 Co; H to 2 Co"}}, "at_the_top": {"bonds_to_the_slab_Å": {"Si1–Co(s)": [2.33], "Si1–Si(s)": [2.57], "H3–Co(s)": [1.51], "Si5–Co(s)": [2.26], "Si5–Si(s)": [2.63], "H8–Co(s)": [1.51]}, "own_bonds_Å": {"Si1–H2": 1.5, "Si1–H3": 1.76, "Si1–H4": 1.5, "Si1–Si5": 2.48, "Si5–H6": 1.5, "Si5–H7": 1.5}, "bader_charge_e": -0.13, "bader_charges_e": {"Si1": 1.53, "H2": -0.65, "H3": -0.37, "H4": -0.62, "Si5": 1.43, "H6": -0.63, "H7": -0.65, "H8": -0.17}, "work_function_eV": {"the_layer_alone": 4.07, "with_it": 4.38}, "wavenumbers_cm-1": "469i 132 154 185 229 291 343 392 407 441 453 597 645 656 717 906 944 997 1869 1888 2072 2087 2118 2133", "to_the_nearest_spectators_Å": ["H4–H(l) 1.85", "H6–H(l) 1.91", "H3–H(l) 2.13"], "structure_Å": "Si1 0.00 0.00 1.93; H2 -1.09 -0.33 2.90; H3 -0.74 1.42 1.19; H4 0.92 0.92 2.68; Si5 1.69 -1.81 1.89; H6 2.67 -1.11 2.80; H7 1.16 -2.91 2.76; H8 3.55 -2.43 0.75; Si(s) 0.25 -1.33 -0.25; Co(s) -0.65 0.77 -0.17; Co(s) 2.39 -2.26 -0.21; H(l) 1.50 2.54 2.01; H(l) 3.96 -0.06 1.87; H(l) -2.38 1.96 2.43"}}, "doubts": ["Some of these results are doubtful; see the notes after them."], "notes_on_the_results": {"doubts": ["In rev-vdW-DF2 1 of 7 starts of Si2H6* didn't stay as they were. The lowest of those became SiH3SiH2* + H*, 0.07 eV above the given state, which may be short-lived.", "On PET-MAD 12 of 56 starts of Si2H6* broke up, so it may split where it reaches the slab, as most of those starts put it in a ready hole in the layer. Its state is only the lowest that stayed whole.", "In rev-vdW-DF2 1 of 3 starts of Si2H6* on the clean face didn't stay as they were. The lowest of those became SiH3SiH2* + H*, 0.05 eV above the given state, which may be short-lived.", "On PET-MAD 16 of 40 starts of Si2H6* on the clean face broke up, so it may split as it lands. Its state is only the lowest that stayed whole."]}, "run_times": ["a search for a fragment's layers with the learned potential PET-MAD (176 atoms): 5,891 s on 16 vCPUs (AMD EPYC).", "anneals by molecular dynamics, and relaxations with a learned potential, and not DFT (128 atoms): 136 s on one shared H100.", "relaxations with a learned potential, and not DFT (128 atoms): 2 s on one shared H100.", "rev-vdW-DF2 relaxation of a slab in our DFT code, 5 runs (128 atoms): 134 to 301 s each on 16 vCPUs (AMD EPYC).", "rev-vdW-DF2 single point on a slab in our DFT code, with a search for lower electronic states, 4 runs (128 to 136 atoms): 40 to 891 s each on 16 vCPUs (AMD EPYC, Intel Xeon).", "a search for a fragment's poses with the learned potential PET-MAD (104 atoms): 581 s on 16 vCPUs (AMD EPYC).", "a search for a step's saddles with the learned potential PET-MAD, 2 runs (104 to 136 atoms): 1,272 to 1,559 s each on 16 vCPUs (AMD EPYC, Intel Xeon).", "a search for a fragment's poses among spectators with the learned potential PET-MAD (136 atoms): 1,014 s on 16 vCPUs (AMD EPYC).", "rev-vdW-DF2 search for a saddle and its ends in our DFT code, with the learned potential PET-MAD choosing the steps (136 atoms): 1,051 s on 16 vCPUs (Intel Xeon).", "r²SCAN+rVV10 single point on a slab in our DFT code, with a search for lower electronic states, 2 runs (128 to 136 atoms): 271 to 327 s each on 16 vCPUs (Intel Xeon).", "optB88-vdW single point on a slab in our DFT code, with a search for lower electronic states, 2 runs (128 to 136 atoms): 132 to 144 s each on 16 vCPUs (Intel Xeon).", "RPBE single point on a slab in our DFT code, with a search for lower electronic states, 2 runs (128 to 136 atoms): 53 to 55 s each on 16 vCPUs (AMD EPYC).", "rev-vdW-DF2 force constants of an adsorbate by finite differences in our DFT code, 2 runs (136 atoms): 640 to 1,129 s each on 16 vCPUs (Intel Xeon)."]}